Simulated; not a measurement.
{"formula": "Li2Yb5O4(BO3)3", "space_group": "P2_1/m", "property": "relaxed structure and formation energy", "method": {"name": "r²SCAN", "program": "our DFT code", "known_error": "On oxides and halides in our tests, it missed measured formation enthalpies by 0.07 eV per atom and volumes by 1% on average. Its competing phases and elements may have used any of our builds. Put on one zero, their energies agreed within 0.13 meV per atom in nine of ten, but about one magnetic run in fifty ended in another state."}, "notes": ["The values with spin–orbit coupling rest on a further run, with no atom moved and the spins started along c. All the others leave it out. In our tests on six compounds, our DFT code and VASP differed by 0.01 eV per atom on average in the coupling's effect on the formation energy.", "The hull is built from a list of measured and predicted phases of these elements, in the same method. Most of those were relaxed by a learned potential and then loosely by DFT, which in a few left the potential's cell as it was.", "A label such as Li1 counts that element's sites, in the structure's order.", "The formation energy is relative to bcc Li, fcc Yb, α-rhombohedral B and O₂ molecules.", "Our list of phases has no other structure of this formula, so none was compared.", "r²SCAN binds trivalent Yb too weakly, by about 0.6 eV for each Yb atom beyond its usual error, and divalent YbCl₂ by 0.4, in our tests against measurement. It also puts Yb's filled 4f levels too high, which narrows the gap of a compound of divalent Yb or closes it.", "Beside the open 4f shell of trivalent Ce, Eu or Yb, the gap in r²SCAN usually opens at the 4f levels, and was 4 to 8 times too narrow in our tests on five oxides.", "With spin–orbit coupling a gap in r²SCAN is usually too narrow, so it needn't be nearer the real one than the gap without.", "r²SCAN can choose the wrong magnetic order, or give one to a crystal that really has none."], "caution": "Some of these results are doubtful; see the notes after them.", "values": {"formation_energy_eV_per_atom": -3.084, "energy_above_hull_meV_per_atom": 11, "cohesive_energy_eV_per_atom": 6.07, "band_gap_eV": 0.6, "gap_is_direct": false, "least_direct_gap_eV": 0.61, "density_g_per_cm3": 6.96, "volume_Å3_per_atom": 11.61, "magnetic_order": "ferrimagnetic", "kind_of_order_is_decided_in_this_method": false, "net_moment_μB_per_formula_unit": 2.0, "formation_energy_with_spin_orbit_eV_per_atom": -3.11, "band_gap_with_spin_orbit_eV": 0.44, "dimensions_of_bonding": 3, "is_polar": false, "nearest_neighbours_Å": {"B–O": 1.36, "Li–O": 1.89, "Yb–O": 2.15}, "neighbours": {"Li1": "5 O at 2.00 to 2.31 Å [distorted LiO₅ trigonal bipyramid]", "Li2": "4 O (1 at 1.89, 2 at 1.97 and 1 at 2.66 Å) [LiO₄, all to one side, with angles of 61, 80, 106 and 127°; 2 more O at 2.88 Å]", "Yb1": "6 O at 2.15 to 2.36 Å [YbO₆ octahedron, angles 76 to 107°; 1 more O at 2.83 Å]", "Yb2, Yb3 and Yb5": "7 O at 2.16 to 2.43 Å", "Yb4": "7 O at 2.20 to 2.60 Å [1 more O at 3.21 Å]", "B1, B2 and B3": "3 O at 1.36 to 1.42 Å", "O1": "1 B at 1.36 Å, 1 Li at 2.00 Å and 1 Yb at 2.24 Å", "O2, O6 and O13": "4 Yb at 2.15 to 2.30 Å", "O3": "1 B at 1.37 Å, 1 Li at 2.12 Å and 2 Yb at 2.35 Å", "O4": "1 B at 1.37 Å, 2 Li at 1.97 Å and 1 Yb at 2.30 Å", "O5": "4 Yb (2 at 2.20, 1 at 2.23 and 1 at 2.30 Å)", "O7": "1 B at 1.39 Å and 3 Yb (2 at 2.25 and 1 at 2.60 Å)", "O8": "1 B at 1.38 Å, 2 Yb at 2.31 Å and 1 Li at 2.66 Å", "O9 and O10": "1 B at 1.39 to 1.42 Å and 3 Yb at 2.37 to 2.43 Å", "O11": "1 B at 1.39 Å, 1 Li at 1.89 Å and 2 Yb at 2.36 Å", "O12": "1 B at 1.38 Å, 3 Li (2 at 2.10 and 1 at 2.31 Å) and 1 Yb at 2.30 Å"}, "shortest_distances_of_other_pairs_Å": {"Li–B": 2.44, "Yb–B": 2.78, "Li–Li": 3.04, "Li–Yb": 3.24, "Yb–Yb": 3.41}, "lowest_mixture_of_other_formulas": [{"formula": "YbBO3", "space_group": "C2/c", "share_of_atoms": 0.507, "formation_energy_eV_per_atom": -3.151, "structure_is_by_analogy": true}, {"formula": "Yb2O3", "space_group": "Ia-3", "share_of_atoms": 0.29, "formation_energy_eV_per_atom": -3.469, "structure_is_from": "the Materials Project"}, {"formula": "Li3BO3", "space_group": "P2_1/c", "share_of_atoms": 0.203, "formation_energy_eV_per_atom": -2.42, "structure_is_from": "the Materials Project"}], "energy_above_that_mixture_meV_per_atom": 11}, "measured": ["Measured at an unlisted temperature: a = 10.095 Å, b = 3.519 Å, c = 15.647 Å and β = 105.45° (Jubera et al., Journal of Solid State Chemistry, 2001; COD 1510928). The relaxed volume is 0.3% smaller. In the measured cell, the relaxed fractional coordinates put every atom within 0.06 Å of its measured place.", "Measured: volume 11.65 Å³/atom (diffraction)."], "structure": {"cell": {"a": 10.101, "b": 3.518, "c": 15.563, "beta": 105.1}, "sites": [["Li", "2e", 0.1144, 0.25, 0.054], ["Li", "2e", 0.7419, 0.25, 0.749], ["Yb", "2e", 0.0198, 0.25, 0.3013], ["Yb", "2e", 0.1406, 0.25, 0.5622], ["Yb", "2e", 0.3121, 0.25, 0.7941], ["Yb", "2e", 0.5361, 0.25, 0.3722], ["Yb", "2e", 0.6441, 0.25, 0.9988], ["B", "2e", 0.4066, 0.25, 0.1834], ["B", "2e", 0.7133, 0.25, 0.5765], ["B", "2e", 0.9094, 0.25, 0.1098], ["O", "2e", 0.0403, 0.25, 0.1615], ["O", "2e", 0.1101, 0.25, 0.7038], ["O", "2e", 0.3313, 0.25, 0.0963], ["O", "2e", 0.3458, 0.25, 0.2525], ["O", "2e", 0.3505, 0.25, 0.6548], ["O", "2e", 0.4197, 0.25, 0.9378], ["O", "2e", 0.5491, 0.25, 0.2078], ["O", "2e", 0.5804, 0.25, 0.5843], ["O", "2e", 0.7359, 0.25, 0.4925], ["O", "2e", 0.7962, 0.25, 0.1478], ["O", "2e", 0.8221, 0.25, 0.6523], ["O", "2e", 0.8779, 0.25, 0.0182], ["O", "2e", 0.9856, 0.25, 0.4321]], "relaxed_in": "r²SCAN", "before_relaxation": {"source": "a measured one from the Crystallography Open Database", "space_group": "P2_1/m", "cell": {"a": 10.095, "b": 3.519, "c": 15.647, "beta": 105.45}, "sites": [["Li", "2e", 0.114, 0.25, 0.053], ["Li", "2e", 0.746, 0.25, 0.752], ["Yb", "2e", 0.0195, 0.25, 0.3018], ["Yb", "2e", 0.14, 0.25, 0.5626], ["Yb", "2e", 0.3134, 0.25, 0.7941], ["Yb", "2e", 0.5351, 0.25, 0.3731], ["Yb", "2e", 0.6449, 0.25, 0.9992], ["B", "2e", 0.4061, 0.25, 0.1824], ["B", "2e", 0.7144, 0.25, 0.576], ["B", "2e", 0.91, 0.25, 0.1104], ["O", "2e", 0.0417, 0.25, 0.1634], ["O", "2e", 0.1116, 0.25, 0.7042], ["O", "2e", 0.3298, 0.25, 0.0959], ["O", "2e", 0.3465, 0.25, 0.2527], ["O", "2e", 0.3519, 0.25, 0.6541], ["O", "2e", 0.4178, 0.25, 0.9376], ["O", "2e", 0.5448, 0.25, 0.2065], ["O", "2e", 0.5803, 0.25, 0.5837], ["O", "2e", 0.7365, 0.25, 0.493], ["O", "2e", 0.7972, 0.25, 0.1489], ["O", "2e", 0.8221, 0.25, 0.6528], ["O", "2e", 0.8798, 0.25, 0.0195], ["O", "2e", 0.9877, 0.25, 0.4317]]}}, "notes_on_the_results": {"notes": ["DFT reaches this structure both by itself and after a learned potential has taken the relaxation's first steps. No distortion of lower symmetry was looked for, except any that an order of spins or orbitals brings, so the crystal may be unstable against one.", "The lowest orders that were compared lie within 1 meV per magnetic atom of each other, so in this method the crystal would order only below about 10 K, if at all, unless other pairs of spins couple more strongly.", "Through its 5 O, Li1 shares edges with 2 Li, 2 Yb and 1 B, and corners with 2 Li (Li–O–Li 114°), 2 Yb and 3 B. Through its 4 O, Li2 shares edges with 2 Yb and 1 B, and corners with 2 Li (Li–O–Li 127°), 2 Yb and 2 B. Through its 6 to 7 O, each Yb shares edges with 0 to 2 Li, 4 to 9 Yb and 0 to 1 B, and corners with 0 to 3 Li, 0 to 3 Yb and 2 to 4 B. Through its 3 O, B1 shares an edge with 1 Yb, and corners with 3 Li and 4 Yb. Through its 3 O, B2 shares an edge with 1 Li, and corners with 7 Yb. Through its 3 O, B3 shares edges with 1 Li and 1 Yb, and corners with 2 Li and 3 Yb.", "The relaxed crystal is itself among the listed phases, one from the Materials Project, and the Materials Project or the COD lists a sample in its space group.", "The magnetic order is undecided, since the lowest states are too close to rank with confidence.", "The band gap is indirect, from Γ to the zone-boundary point k = (0, 0.5, 0.5). Both edges of the gap belong to the minority spin. The least direct gap within one spin lies at Γ. Here k is in the reciprocal axes of the conventional cell.", "Its band edges weren't searched for again with spin–orbit coupling, so its gap with that may be too wide."]}, "run_times": {"relaxation_and_ground_state": ["The learned potential PET-MAD, first guess at the structure, which DFT may not use (46 atoms): 28 s on 4 vCPUs (AMD EPYC).", "Our DFT code, r²SCAN single point, 66 runs: from 12 s (46 atoms, 36 k-points, light settings) to 1.7 min (92 atoms, 36 k-points, spin-polarised) on 16 vCPUs (AMD EPYC), summing to 41 min.", "Our DFT code, r²SCAN relaxation, 2 runs (46 atoms, spin-polarised): 39 s (20 k-points, 6 steps) and 1.9 min (72 k-points, 10 steps) on 16 vCPUs (AMD EPYC).", "Our DFT code, r²SCAN single point with band energies, 3 runs (46 atoms, spin-polarised): from 47 s (24 k-points, bands at 14 k-points) to 3.4 min (72 k-points, bands at 89 k-points) on 16 vCPUs (AMD EPYC), summing to 6.0 min.", "Our DFT code, r²SCAN+SOC single point with band energies (46 atoms, 24 k-points, bands at 14 k-points): 2.6 min on 16 vCPUs (AMD EPYC).", "Together these used 14 vCPU-hours."]}}